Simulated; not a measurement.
{"formula": "Ca6As3P", "space_group": "P2_1/c", "property": "effective masses", "method": {"name": "r²SCAN+rVV10 without spin–orbit coupling or phonons, as the bare bands' conductivity masses, averaged over each edge's carriers at 300 K", "program": "The DFT code and BoltzTraP2 26.3.1", "known_error": "In our tests against HSE06 with spin–orbit coupling, r²SCAN's mean masses were 8% off for the electrons of 12 semiconductors and 13% off for the holes of nine, which were mostly too light."}, "notes": ["A carrier's mass is the harmonic mean over directions.", "The distance to the next band is the least at one k-point, among the states within 0.1 eV of the edge.", "A density-of-states mass gives the effective density of states at 300 K, and can lie under the conductivity mass where a band isn't parabolic.", "The remaining notes are on the crystal's structure and ground state.", "The gap in r²SCAN+rVV10 is typically 20 to 30% too narrow, by our tests."], "values": {"electron_mass_mₑ": 0.51, "electron_masses_by_direction_mₑ": {"at 16° from a": 0.48, "across that direction": 0.52}, "electron_density_of_states_mass_mₑ": 0.44, "effective_density_of_conduction_states_at_300_K_per_cm3": 7.4e+18, "conduction_bottom_at": "Γ", "distance_to_the_next_conduction_band_eV": 0.0, "hole_mass_mₑ": 1.2, "hole_masses_by_direction_mₑ": {"at 13° from the normal to the ab plane": 0.67, "along b": 1.8, "at 13° from a": 2.6}, "hole_density_of_states_mass_mₑ": 1.4, "effective_density_of_valence_states_at_300_K_per_cm3": 4.2e+19, "valence_top_at": "Γ", "distance_to_the_next_valence_band_eV": 0.0}, "structure": {"cell": {"a": 7.226, "b": 7.651, "c": 12.611, "beta": 124.7}, "sites": [["Ca", "4e", 0.1183, 0.186, 0.4295], ["Ca", "4e", 0.2369, 0.6935, 0.4225], ["Ca", "4e", 0.4001, 0.078, 0.2528], ["As", "2a", 0, 0, 0], ["As", "4e", 0.2233, 0.0725, 0.7474], ["P", "2d", 0.5, 0, 0.5]], "relaxed_in": "r²SCAN+rVV10", "starting_structure": "a calculated one from the Alexandria database"}, "ground_state": {"method": "r²SCAN+rVV10", "program": "dft", "energy_above_hull_meV_per_atom": 55, "magnetic_order": "none"}, "run_times": {"this_property": ["r²SCAN+rVV10 single point with band energies, 6 runs (20 atoms, 24 k-points): from 12 s (bands at 33 k-points) to 58 s (bands at 320 k-points) on 16 vCPUs (AMD EPYC), summing to 3.6 min.", "BoltzTraP2, band interpolation and Boltzmann transport (20 atoms, 10 bands, 637 irreducible k-points): 13 s on 4 vCPUs (Intel Xeon).", "Together these used 58 vCPU-minutes."]}}